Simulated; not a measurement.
{"formula": "Tl3Ca2OsO6", "space_group": "C2/m", "property": "refractive index and optical absorption", "method": {"name": "r²SCAN by independent particles, moved to HSE06's gap, without excitons, local fields, phonons or spin–orbit coupling", "program": "dft", "known_error": "We have no test on magnets, and in our tests on 54 other crystals with direct gaps over 1.2 eV, it missed the refractive index measured below the gap by 3% on average."}, "notes": ["Spin–orbit coupling, which is left out, may change the gap and this spectrum.", "The onsets share the error of HSE06's gap. In our one test on a magnet of a 4d or 5d metal HSE06's gap was about 2 eV wider than the measured one, and in 44 magnetic insulators of 3d metals it missed by 0.7 eV on average.", "The remaining notes are on the crystal's structure and ground state.", "The ground state's two gaps alone don't show whether spin–orbit coupling has inverted the bands.", "The magnetic orders were compared without spin–orbit coupling, which is strong on Os, and can change which is lowest.", "r²SCAN can choose the wrong magnetic order, or give one to a crystal that really has none."], "caution": "Some of these results are doubtful; see the notes after them.", "structure": {"cell": {"a": 5.84, "b": 10.112, "c": 6.594, "beta": 105.86}, "sites": [["Tl", "2a", 0, 0, 0], ["Tl", "4g", 0, 0.3329, 0], ["Ca", "4h", 0, 0.1673, 0.5], ["Os", "2d", 0, 0.5, 0.5], ["O", "4i", 0.2767, 0, 0.6856], ["O", "8j", 0.199, 0.3583, 0.6686]], "relaxed_in": "r²SCAN", "starting_structure": "a calculated one from the Alexandria database"}, "values": {"refractive_index_at_long_wavelengths": 2.84, "electronic_permittivity": 8.06, "refractive_index_at_589_nm": 2.82, "refractive_index_at_589_nm_by_polarisation": {"along b": 2.7, "at 9° from a": 2.72, "nearly perpendicular to the ab plane": 3.06}, "birefringence_at_long_wavelengths": 0.138, "birefringence_at_589_nm": 0.359, "abbe_number": null, "onset_of_direct_absorption_at_1_per_μm_eV": 1.23, "onset_above_band_gap_eV": 0.17, "onset_of_direct_absorption_at_10_per_μm_eV": 1.59, "direct_absorption_at_589_nm_per_μm": 10, "efficiency_of_an_ideal_solar_cell_0.5_μm_thick_by_direct_absorption_percent": 26.7}, "ground_state": {"method": "r²SCAN", "program": "dft", "energy_above_hull_meV_per_atom": 68, "magnetic_order": "antiferromagnetic"}, "notes_on_the_results": {"notes": ["Every transition is moved up by 0.73 eV, which makes the least direct gap 1.20 eV, as in HSE06. The band gap in HSE06 is 1.05 eV, and without phonons nothing is absorbed between the two.", "The transition across r²SCAN's least direct gap is weak: its Kane energy 2|p|²/m is 0.07 eV, as a mean over polarisations. That is summed over the 2 transitions within about 0.03 eV of the lowest. The first transition at that point whose mean Kane energy is 1 eV or more lies 2.80 eV higher.", "Some polarisation reaches 1 per μm at 1.20 eV, and at 1.38 eV all of them do, a spread of 0.19 eV. The first polarisation lies along a and the last at 7° from c, 83° apart.", "Up to 8 eV, the mean ε₂, smoothed by 0.1 eV, has peaks of 4.4 at 1.7 eV, 6.1 at 2.6 eV, 7.5 at 3.9 eV and 7.5 at 5.0 eV.", "Light of 589 nm lies above the direct gap, so the index there is the real part of a complex one, which we haven't tested and which can change fast with the wavelength. The mean index rises by 0.2787 from 656 to 486 nm, for an Abbe number of 6.6, which doesn't count, since the crystal absorbs at or near those wavelengths.", "Sunlight (AM1.5G) offers 45.4 mA/cm² above the band gap of 1.05 eV, of which a film 500 nm thick on a mirror, with no reflection at its front, absorbs 38.3 by direct transitions. With only the radiative loss of a perfect absorber with that gap, a film's efficiency would be 26.7%. That is as uncertain as the absorption near the edge.", "The shift exceeds the gap that it corrects, so the strength of the absorption near the edge is uncertain. Where that absorption is strong, the index is uncertain too, even at long wavelengths. In a magnet one shift for all transitions is crude, and those within an ion's own shell, which colour many such crystals, are missing. With Tl, spin–orbit coupling could lower the edge by anything from almost nothing to about 1.2 eV, and no value from this spectrum is corrected for that. If p, d or f levels of Tl and Os form a band edge, spin–orbit coupling mixes them, which can brighten a weak or forbidden transition, though not one that parity forbids, and can shrink the spread between polarisations.", "HSE06 can hold up moments and open a false gap in a compound of a 4d or 5d metal that is really a metal, as many ruthenates and molybdates are.", "The remaining notes are on the crystal's structure and ground state.", "Without a U, the gap in r²SCAN of a compound with moments on an open d shell can be several times too narrow."]}, "run_times": {"this_property": ["HSE06 single point with band energies (24 atoms, 24 k-points, bands at 5 k-points, spin-polarised): 78 s on 16 vCPUs (Intel Xeon).", "r²SCAN single point with independent-particle optics (24 atoms, 240 k-points, 120-point k-mesh for the optics, 219 bands, k·p interpolation between the k-points, spin-polarised): 2.3 min on 16 vCPUs (Intel Xeon).", "r²SCAN single point with independent-particle optics (24 atoms, 240 k-points, 1 k-point for the optics, 59 empty bands, spin-polarised): 2.5 min on 16 vCPUs (Intel Xeon).", "Together these used 98 vCPU-minutes."]}}